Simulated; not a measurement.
{"formula": "Ba2CuF6", "space_group": "Cmce", "property": "lattice thermal conductivity", "of": {"temperature_K": 300}, "method": {"name": "the phonons' Boltzmann equation with three-phonon, four-phonon and isotope scattering but none by spins, and wave-like tunnelling between branches, on forces from r²SCAN", "program": "The DFT code, phono3py 4.13 and FourPhonon 1.3, with our own scripts for the force constants", "known_error": "In our test of r²SCAN near 300 K on 7 crystals with such strongly damped phonons, it was typically a factor of 1.4 from the measured value, and mostly too low. None of those was a metal or a magnet, or held hydrogen."}, "notes": ["The conductivity is a mean over directions, for the perfect lattice as it is at 0 K, whether or not that survives to this temperature.", "The force constants were fitted to the forces in 78 randomly displaced supercells, with Born charges found by perturbation theory with PBEsol+U, on the crystal as relaxed in that, with a U of 7 eV on Cu.", "The forces are those of the ferromagnetic state that was calculated, at 0 K. Heat that the spins carry is left out, and so is their scattering of phonons. That scattering would lower the lattice's part, above all where the spins are disordered. In our test at 300 K, MnF₂, MnO and MnTe, and NiO and Fe₂O₃ with a U, came out at 0.7 to 1.4 times their measured conductivities, but Cr₂O₃ at 3.4 times.", "The strongest bonds set the cubic forces' share, which says little of a loosely held atom.", "The carriers' medians are weighted by the heat that each mode carries, and that of the free path needn't be the product of the other two. These medians follow whichever modes still carry the heat, so more scattering can raise them.", "Branches are counted from the lowest at each wavevector.", "The phonons' mesh has 378 wavevectors, and a listed mode's share of the heat is that of all its equivalent wavevectors together. The modes nearest Γ also stand for the longer waves that the mesh misses, so their shares, and those of the lowest frequencies, depend on the mesh. The four-phonon rates are sampled at random, so the lifetime and share of a mode that is scattered mostly that way can be far off.", "Tunnelling between branches is in the conductivity, and is left out of the shares of the heat and of the medians.", "An element's sites are numbered in the order in which the structure lists them.", "The heat capacity and the diffusivity too are the vibrations' alone.", "Wavevectors q are in the reciprocal axes of the conventional cell.", "The remaining notes are on the crystal's structure and ground state.", "r²SCAN can choose the wrong magnetic order, or give one to a crystal that really has none."], "caution": "Some of these results are doubtful; see the notes after them.", "values": {"conductivity_W_per_m_K": 0.95, "conductivity_by_axis_W_per_m_K": {"a": 0.74, "b": 1.1, "c": 1.0}, "isotopically_pure_conductivity_W_per_m_K": 0.95, "conductivity_in_100_nm_grains_W_per_m_K": 0.89, "conductivity_by_axis_within_one_100_nm_grain_W_per_m_K": {"a": 0.68, "b": 1.0, "c": 0.94}, "frequency_below_which_heat_is_carried_in_100_nm_grains_cm-1": {"50%": 57, "90%": 265}, "percent_of_heat_by_the_lowest_three_branches_in_100_nm_grains": 50, "lattice_thermal_diffusivity_mm2_per_s": 0.39, "isochoric_heat_capacity_MJ_per_m3_K": 2.46, "heat_carriers": {"median_free_path_nm": 2.7, "median_speed_km_per_s": 1.8, "median_lifetime_ps": 1.6, "percent_of_heat_capacity_that_carries_half_the_heat": 1.7}, "frequency_below_which_heat_is_carried_cm-1": {"50%": 51, "90%": 256}, "percent_of_heat_by_frequency_cm-1": {"0 to 50": 50, "50 to 100": 23, "100 to 150": 7, "150 to 200": 2, "200 to 250": 8, "250 to 300": 5, "300 to 350": 4, "over 350": 3}, "percent_of_heat_by_branch": {"1": 16, "2": 28, "3": 10, "4": 6, "5": 2, "6": 2, "7 to 54": 36}, "modes_that_carry_the_most_heat": [{"branch": 2, "at": "q = (0, 0, 1/7)", "equivalent_wavevectors": 2, "frequency_cm-1": 20, "speed_km_per_s": 2.5, "lifetime_ps": 30, "percent_of_heat": 5.4}, {"branch": 3, "at": "q = (1/3, 0, 0)", "equivalent_wavevectors": 2, "frequency_cm-1": 28, "speed_km_per_s": 3.9, "lifetime_ps": 12, "percent_of_heat": 4.6}, {"branch": 2, "at": "q = (0, 1/9, 0)", "equivalent_wavevectors": 2, "frequency_cm-1": 16, "speed_km_per_s": 2.5, "lifetime_ps": 29, "percent_of_heat": 3.8}, {"branch": 2, "at": "q = (1/3, 1/9, 0)", "equivalent_wavevectors": 4, "frequency_cm-1": 20, "speed_km_per_s": 2.2, "lifetime_ps": 9.2, "percent_of_heat": 1.8}, {"branch": 2, "at": "q = (1/3, 1/9, 1/7)", "equivalent_wavevectors": 8, "frequency_cm-1": 25, "speed_km_per_s": 1.9, "lifetime_ps": 6.2, "percent_of_heat": 1.8}, {"branch": 1, "at": "q = (1/3, 1/9, 0)", "equivalent_wavevectors": 4, "frequency_cm-1": 18, "speed_km_per_s": 1.8, "lifetime_ps": 10, "percent_of_heat": 1.4}, {"branch": 3, "at": "q = (0, 0, 1/7)", "equivalent_wavevectors": 2, "frequency_cm-1": 30, "speed_km_per_s": 3.6, "lifetime_ps": 3.3, "percent_of_heat": 1.3}, {"branch": 4, "at": "q = (0, 1/9, 1/7)", "equivalent_wavevectors": 4, "frequency_cm-1": 42, "speed_km_per_s": 4.0, "lifetime_ps": 1.6, "percent_of_heat": 1.1}], "heat_capacity_weighted_anharmonic_linewidth_percent_of_frequency": 7.8, "cubic_forces_at_classical_thermal_displacements_percent_of_harmonic": 22, "four_phonon_percent_of_heat_carrying_phonons_scattering": 27, "tunnelling_percent_of_conductivity": 38}, "structure": {"cell": {"a": 15.785, "b": 5.831, "c": 5.925}, "sites": [["Ba", "8d", 0.35, 0, 0], ["Cu", "4a", 0, 0, 0], ["F", "8d", 0.1188, 0, 0], ["F", "8e", 0.25, 0.248, 0.25], ["F", "8f", 0, 0.2156, 0.6687]], "relaxed_in": "r²SCAN", "starting_structure": "a calculated one from the Alexandria database"}, "ground_state": {"method": "r²SCAN", "program": "dft", "energy_above_hull_meV_per_atom": 0, "magnetic_order": "ferromagnetic", "kind_of_order_is_decided_in_this_method": false}, "notes_on_the_results": {"notes": ["The conductivity would be 29% higher without four-phonon scattering, and unchanged in the relaxation-time approximation.", "Our own correction for the longest sound waves, which phono3py's mesh samples poorly, gives 8% of the conductivity.", "The grains' walls are taken to scatter every phonon. The conductivity in grains includes 0.36 W/(m K) of tunnelling, which was calculated again with the walls' scattering added to the modes' widths. The values by axis within one grain include tunnelling.", "Tunnelling isn't calculated again for the mean values without four-phonon scattering and with one isotope of each element, but is held at 0.36 W/(m K).", "By the fitted force constants, the lowest optical mode at Γ is 32 cm⁻¹, with 76% of its kinetic energy on F (48% on F1 and 20% on F3) and 24% on Ba; and the lowest mode of the waves that double the cell, at the zone-boundary point q = (1, 0, 0), is 27 cm⁻¹, moving the atoms mostly along c, with 77% of its kinetic energy on Ba and 23% on F. Under 40 cm⁻¹ the fit can be off by tens of cm⁻¹, and can hide a weak instability. A mode can be low because its atoms are heavy, so these shares needn't show which atom is held most loosely.", "At 300 K its phonons are strongly damped. Heat then also shifts their frequencies, which is left out, and can change the value by a third or more.", "A separate calculation of its harmonic spectrum, by frozen waves, found no imaginary mode at its own wavevectors.", "The remaining notes are on the crystal's structure and ground state.", "The magnetic order is undecided, since the lowest states are too close to rank with confidence.", "Without a U, the gap in r²SCAN of a compound with moments on an open d shell can be several times too narrow."]}, "run_times": {"this_property": ["Drawing of randomly displaced supercells: 1 s on 4 vCPUs (AMD EPYC).", "r²SCAN single point, 82 runs (spin-polarised): from 11 s (54 atoms, 2×2×2 k-mesh) to 2.1 min (90 atoms, 12 k-points) on 16 vCPUs, summing to 65 min.", "PBEsol+U single point, 5 runs (18 atoms, spin-polarised): from 9 s (24 k-points, light settings) to 76 s (160 k-points) on 4 vCPUs, summing to 2.6 min.", "PBEsol+U search for the lowest filling of the orbitals, 2 runs (18 atoms, 15 k-points, spin-polarised, light settings): 16 to 71 s each on 4 vCPUs.", "PBEsol+U relaxation (18 atoms, 36 k-points, spin-polarised, 6 steps): 20 s on 16 vCPUs (Intel Xeon).", "PBEsol+U single point with band energies, 2 runs (18 atoms, 160 k-points, spin-polarised): 17 s (bands at 4 k-points) and 31 s (bands at 63 k-points) on 16 vCPUs (Intel Xeon).", "PBEsol+U DFPT permittivity and Born charges with their ground state (18 atoms, 36 k-points, further k-points of its own for the field's response, spin-polarised): 70 s on 16 vCPUs (AMD EPYC).", "phono3py and FourPhonon, phonon Boltzmann transport with three-phonon scattering and randomly sampled four-phonon processes, after a fit of force constants to given forces (18 atoms, 378 three-phonon q-points): 3.1 min on 16 vCPUs (AMD EPYC).", "Together these used 19 vCPU-hours."]}}